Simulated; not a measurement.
{"formula": "Na3V3O8", "space_group": "C2/m", "property": "refractive index and optical absorption", "method": {"name": "r²SCAN+U by independent particles, moved to HSE06's gap, without excitons, local fields, phonons or spin–orbit coupling", "program": "dft", "known_error": "We have no test on magnets, and in our tests on 54 other crystals with direct gaps over 1.2 eV, it missed the refractive index measured below the gap by 3% on average."}, "notes": ["In a magnet one shift for all transitions is crude, and those within an ion's own shell, which colour many such crystals, are missing.", "The onsets share the error of HSE06's gap. In our tests on seven magnetic oxides of Ti or V, HSE06's gap was 0.9 to 2.2 eV wider than the measured one.", "The remaining notes are on the crystal's structure and ground state.", "In our tests on oxides, the gap in r²SCAN with a U missed measured ones by 0.5 eV on average, and was about as often too wide as too narrow.", "r²SCAN+U can choose the wrong magnetic order, or give one to a crystal that really has none."], "caution": "Some of these results are doubtful; see the notes after them.", "values": {"refractive_index_at_long_wavelengths": 1.97, "electronic_permittivity": 3.86, "refractive_index_at_589_nm": 2.04, "refractive_index_at_589_nm_by_polarisation": {"nearly perpendicular to the ab plane": 2.02, "at 6° from b": 2.03, "at 6° from a": 2.05}, "birefringence_at_long_wavelengths": 0.02, "birefringence_at_589_nm": 0.035, "abbe_number": 18, "onset_of_direct_absorption_at_1_per_μm_eV": 3.59, "onset_above_band_gap_eV": 0.63, "onset_of_direct_absorption_at_10_per_μm_eV": 3.67, "direct_absorption_at_589_nm_per_μm": 0, "efficiency_of_an_ideal_solar_cell_0.5_μm_thick_by_direct_absorption_percent": 1.4}, "structure": {"cell": {"a": 8.979, "b": 5.624, "c": 6.976, "beta": 91.68}, "sites": [["Na", "2a", 0, 0, 0], ["Na", "4i", 0.3129, 0, 0.7557], ["V", "2c", 0, 0, 0.5], ["V", "4i", 0.3502, 0, 0.2769], ["O", "4i", 0.2214, 0, 0.4487], ["O", "4i", 0.2601, 0, 0.0669], ["O", "8j", 0.0355, 0.2467, 0.7041]], "relaxed_in": "r²SCAN+U (U = 1 eV on V)", "starting_structure": "a calculated one from the Alexandria database"}, "ground_state": {"method": "r²SCAN+U", "program": "dft", "energy_above_hull_meV_per_atom": 8, "magnetic_order": "antiferromagnetic"}, "notes_on_the_results": {"notes": ["Every transition is moved up by 1.42 eV, which makes the least direct gap 3.00 eV, as in HSE06. The band gap in HSE06 is 2.95 eV, and without phonons nothing is absorbed between the two.", "The transition across r²SCAN+U's least direct gap is forbidden or nearly so: its Kane energy 2|p|²/m is under 0.01 eV. No transition at that point up to 3.0 eV higher has a mean Kane energy of 1 eV.", "Direct absorption that is under 1 per μm, but can still matter in a thick piece, begins at the least direct gap of 3.00 eV.", "Some polarisation reaches 1 per μm at 3.09 eV, but from 3.16 to 3.56 eV none does, and only at 3.75 eV do they all. The first polarisation lies at 31° from a and the last at 19° from c, 78° apart. In between, the strongest absorption falls back to 0.00 per μm, at 3.39 eV.", "Up to 10 eV, the mean ε₂, smoothed by 0.1 eV, has peaks of 2.4 at 3.9 eV, 4.3 at 6.4 eV, 4.5 at 8.0 eV and 5.2 at 9.4 eV.", "Sunlight (AM1.5G) offers 2.1 mA/cm² above the band gap of 2.95 eV, of which a film 500 nm thick on a mirror, with no reflection at its front, absorbs 0.6. With only the radiative loss of a perfect absorber with that gap, a film's efficiency would be 1.4%.", "A weaker band lies below the main absorption, and the onset at 1 per μm may be either's.", "The remaining notes are on the crystal's structure and ground state.", "Another structure of this formula, one built by analogy with a form of Na₃VP₂O₈, in space group C2/c, lies 5 meV per atom below the crystal."]}, "run_times": {"this_property": ["HSE06 single point with band energies (28 atoms, 24 k-points, bands at 5 k-points, spin-polarised): 2.7 min on 16 vCPUs (Intel Xeon).", "r²SCAN+U single point with independent-particle optics (28 atoms, 144 k-points, 223 bands, k·p interpolation between the k-points, spin-polarised): 2.0 min on 16 vCPUs (AMD EPYC).", "r²SCAN+U single point with independent-particle optics (28 atoms, 144 k-points, 1 k-point for the optics, 69 empty bands, spin-polarised): 92 s on 16 vCPUs (Intel Xeon).", "Together these used 1.7 vCPU-hours."]}}